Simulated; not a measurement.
{"formula": "CsEuHgTe3", "space_group": "Cmcm", "property": "band gap", "method": {"name": "HSE06, without phonons or spin–orbit coupling", "program": "dft", "known_error": "In our tests HSE06 left no gap in two magnets that are measured to have one of about 1 eV or more."}, "notes": ["The calculation keeps the crystal's symmetry, so it could miss a gap that needs orbitals or charges to order, or atoms to pair.", "The remaining notes are on the crystal's structure and ground state.", "r²SCAN puts Eu's filled 4f levels too high, which narrows the gap of a compound of divalent Eu or closes it, and its volume can be 5% too small."], "caution": "The crystal's structure or ground state is in some doubt; see the notes after the results.", "values": {"band_gap_eV": 0.0}, "structure": {"cell": {"a": 4.543, "b": 16.658, "c": 11.971}, "sites": [["Cs", "4c", 0, 0.2527, 0.25], ["Eu", "4a", 0, 0, 0], ["Hg", "4c", 0, 0.5461, 0.25], ["Te", "4c", 0, 0.9362, 0.25], ["Te", "8f", 0, 0.37, 0.5477]], "relaxed_in": "r²SCAN+rVV10", "starting_structure": "a calculated one, made by putting other elements into a structure from the Materials Project or the Crystallography Open Database and relaxing it with the learned potential PET-OMat"}, "ground_state": {"method": "r²SCAN+rVV10", "program": "dft", "energy_above_hull_meV_per_atom": 15, "band_gap_eV": 0.0, "band_gap_with_spin_orbit_eV": 0.0, "magnetic_order": "antiferromagnetic", "kind_of_order_is_decided_in_this_method": false}, "notes_on_the_results": {"notes": ["The remaining notes are on the crystal's structure and ground state.", "The magnetic order is undecided, since the lowest states are too close to rank with confidence.", "r²SCAN+rVV10 can choose the wrong magnetic order in a metal."]}, "run_times": {"this_property": ["HSE06 single point with band energies, 2 runs (24 atoms, 10 k-points, bands at 10 k-points, spin-polarised): 2.8 to 3.7 min each on 32 vCPUs (Intel Xeon).", "PBEsol+U single point, 2 runs (24 atoms, 4 k-points, spin-polarised): 15 to 17 s each on 4 vCPUs (AMD EPYC).", "PBEsol+U search for the lowest filling of the orbitals (24 atoms, 4 k-points, spin-polarised, light settings): 6.2 min on 4 vCPUs (Intel Xeon).", "Together these used 3.9 vCPU-hours."]}}